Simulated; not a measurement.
{"formula": "BaNb2O3(PO4)2", "space_group": "R-3c", "property": "surface energy and band edges", "of": {"face": "(0 1 -1 14)", "termination": "O, with half a plane of O at 0.13 Å and O at 0.76 Å beneath it as cut"}, "method": {"name": "r²SCAN on a slab, with HSE06 for the band edges that are marked so", "program": "dft", "known_error": "In our tests on ten faces, ionisation energies were on average 0.4 eV off in HSE06 and 0.8 in r²SCAN, and up to 1.1 and 1.7 too low (MgO), and seven faces' affinities 0.3 and 0.4 eV off on average, and up to 0.9 and 1.2; the surface energy is untested."}, "notes": ["The band edges are the crystal's own, and leave out the face's states in the gap.", "The cut isn't flat, but goes round some atoms.", "The cut breaks 11.0 Ba–O (2.98 to 3.00 Å) and 4.1 Nb–O (1.90 to 2.06 Å) bonds per nm², for the two new faces together.", "The slab is bare and stoichiometric. A learned potential (PET-OMat) chose its cut and starting positions, from which r²SCAN relaxed it, with its middle held. A reconstruction may have been missed.", "The remaining notes are on the crystal's structure and ground state.", "In a wide-gap oxide of Ti, V, Nb, Ta, Mo or W, the gap in r²SCAN is typically 0 to 15% below the measured edge of absorption, by our tests."], "caution": "Some of these results are doubtful; see the notes after them.", "values": {"surface_energy_J_per_m2": 0.76, "ionisation_energy_eV": 8.26, "electron_affinity_eV": 5.14, "ionisation_energy_hse06_eV": 9.11, "electron_affinity_hse06_eV": 4.93, "gap_at_face_eV": 1.23, "filled_surface_states_above_valence_top_eV": 1.37, "empty_surface_states_below_conduction_bottom_eV": 0.52, "tensile_surface_stress_averaged_over_directions_N_per_m": 0.6, "outer_atoms_move_out_from_slab_middle_A": {"O": -0.26}}, "structure": {"cell": {"a": 5.089, "c": 59.069}, "sites": [["Ba", "6b", 0, 0, 0], ["Nb", "12c", 0, 0, 0.0656], ["P", "12c", 0, 0, 0.2009], ["O", "12c", 0, 0, 0.1754], ["O", "18e", 0.3856, 0, 0.25], ["O", "36f", 0.0138, 0.4339, 0.3765]], "relaxed_in": "r²SCAN", "starting_structure": "a calculated one from the Materials Cloud three-dimensional crystals database, as copied in the data set Massive Atomic Diversity", "slab": {"atoms": 192, "thickness_A": 18.3, "surface_cell": {"a": 5.09, "b": 28.47, "gamma": 90.0}}}, "ground_state": {"method": "r²SCAN", "program": "dft", "energy_above_hull_meV_per_atom": 0, "magnetic_order": "none"}, "notes_on_the_results": {"notes": ["Relaxing moves O atoms by up to 1.2 Å, so the values are of a face that has rearranged, and may no longer end as it was cut.", "The surface energy isn't converged with thickness: a thinner slab gives 0.86 J/m².", "The gap at the face isn't converged with thickness: a thinner slab's is at most 0.17 eV."]}, "run_times": {"this_property": ["The learned potential PET-OMat, first guess at the structure, which DFT may not use (32 atoms): 10 s on 4 vCPUs (Intel Xeon).", "The learned potential PET-OMat, screening and relaxations of candidate slabs, 4 runs: from 5.8 min (at most 128 atoms, 1 face) to 17 min (at most 128 atoms, 10 faces) on 16 vCPUs (AMD EPYC), summing to 45 min.", "r²SCAN relaxation in a fixed cell, 6 runs (cell with vacuum): from 43 s (64 atoms, 8 k-points, 9 steps) to 4.8 min (192 atoms, 5 k-points, 11 steps) on 16 vCPUs (AMD EPYC), summing to 13 min.", "r²SCAN single point, 10 runs: from 14 s (64 atoms, 6 k-points, cell with vacuum) to 2.4 min (192 atoms, 6 k-points, cell with vacuum) on 16 vCPUs (AMD EPYC), summing to 9.0 min.", "r²SCAN single point, 2 runs (32 atoms): 20 s (24 k-points) and 33 s (72 k-points) on 4 vCPUs (AMD EPYC).", "r²SCAN single point with band energies, 3 runs (cell with vacuum): from 2.6 min (128 atoms, 12 k-points, bands at 29 k-points) to 4.6 min (192 atoms, 6 k-points, bands at 14 k-points) on 16 vCPUs (AMD EPYC), summing to 9.9 min.", "r²SCAN single point with band energies (32 atoms, 16 k-points, bands at 1 k-point): 9 s on 4 vCPUs (AMD EPYC).", "HSE06 single point, 4 runs: from 17 s (32 atoms, 16 k-points) to 12 min (128 atoms, 4 k-points, cell with vacuum) on 16 vCPUs (AMD EPYC), summing to 16 min.", "Together these used 25 vCPU-hours.", "These runs were for 3 cuts of its faces together."]}}